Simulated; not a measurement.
{"formula": "ZrAu", "space_group": "P4/mmm", "property": "relaxed structure and formation energy", "method": {"name": "r²SCAN", "program": "our DFT code", "known_error": "On alloys and other crystals with few anions or none in our tests, it missed measured formation enthalpies by 0.05 eV per atom and volumes by 1.5% on average. Its competing phases and elements may have used any of our builds. Put on one zero, their energies agreed within 0.13 meV per atom in nine of ten, but about one magnetic run in fifty ended in another state."}, "notes": ["A learned potential took the relaxation's first steps, and DFT finished it. No distortion of lower symmetry was looked for, except any that an order of spins or orbitals brings, so the crystal may be unstable against one.", "The values with spin–orbit coupling rest on a further run, with no atom moved and the spins started along c. All the others leave it out. In our tests on six compounds, our DFT code and VASP differed by 0.01 eV per atom on average in the coupling's effect on the formation energy.", "The hull is built from a list of measured and predicted phases of these elements, in the same method. Most of those were relaxed by a learned potential and then loosely by DFT, which in a few left the potential's cell as it was.", "In our tests the cohesive energies of 22 transition metals missed by 0.4 eV per atom on average, and a compound carries its elements' errors in proportion.", "The states at the Fermi level are averaged over about 0.1 eV.", "The formation energy is relative to ω-Zr (lower in r²SCAN than its usual form) and fcc Au."], "caution": "Some of these results are doubtful; see the notes after them.", "structure": {"cell": {"a": 3.117, "c": 4.046}, "sites": [["Zr", "1a", 0, 0, 0], ["Au", "1d", 0.5, 0.5, 0.5]], "relaxed_in": "r²SCAN", "before_relaxation": {"source": "a calculated one from the Materials Project", "space_group": "P4/mmm", "cell": {"a": 3.166, "c": 3.918}, "sites": [["Zr", "1a", 0, 0, 0], ["Au", "1d", 0.5, 0.5, 0.5]]}}, "values": {"formation_energy_eV_per_atom": -0.524, "energy_above_hull_meV_per_atom": 76, "cohesive_energy_eV_per_atom": 5.08, "band_gap_eV": 0.0, "states_at_fermi_level_per_eV_per_atom": 0.85, "unenhanced_sommerfeld_coefficient_mJ_per_K2_per_mol_of_atoms": 2.01, "density_g_per_cm3": 12.17, "volume_Å3_per_atom": 19.66, "magnetic_order": "antiferromagnetic", "kind_of_order_is_decided_in_this_method": true, "net_moment_μB_per_formula_unit": 0.0, "formation_energy_with_spin_orbit_eV_per_atom": -0.561, "band_gap_with_spin_orbit_eV": 0.0, "states_at_fermi_level_with_spin_orbit_per_eV_per_atom": 0.84, "dimensions_of_bonding": 3, "is_polar": false, "nearest_neighbours_Å": {"Zr–Au": 2.99}, "neighbours": {"Zr": "8 Au at 2.99 Å and 4 Zr at 3.12 Å [cuboctahedron]", "Au": "8 Zr at 2.99 Å and 4 Au at 3.12 Å [cuboctahedron]"}, "lowest_mixture_of_other_formulas": [{"formula": "Zr7Au10", "space_group": "Cmce", "share_of_atoms": 0.654, "formation_energy_eV_per_atom": -0.652, "structure_is_by_analogy": true}, {"formula": "Zr2Au", "space_group": "I4/mmm", "share_of_atoms": 0.346, "formation_energy_eV_per_atom": -0.452, "structure_is_from": "the Materials Project"}], "energy_above_that_mixture_meV_per_atom": 59}, "notes_on_the_results": {"notes": ["The crystal lies 76 meV per atom above another structure of this formula, one built by analogy with a form of ZrAg, in space group P4/nmm. That structure has a formation energy of −0.599 eV per atom and 20.0 Å³ per atom, and is listed with 4 atoms in its primitive cell. On its own mesh of k-points, that structure's gap is zero in r²SCAN.", "DFT often gives a metal weak moments that the real one lacks, so this one's may not be real."]}, "run_times": {"relaxation_and_ground_state": ["Our DFT code, r²SCAN single point, 12 runs: from 3 s (2 atoms, 200 k-points, spin-polarised) to 16 s (4 atoms, 686 k-points, spin-polarised, light settings) on 4 vCPUs (Intel Xeon), summing to 91 s.", "Our DFT code, r²SCAN relaxation, 5 runs: from 7 s (2 atoms, 2,268 k-points, 5 steps) to 39 s (4 atoms, 2,700 k-points, spin-polarised, 6 steps) on 4 vCPUs, summing to 93 s.", "Our DFT code, r²SCAN relaxation (2 atoms, 5,400 k-points, 5 steps): 20 s on 16 vCPUs (AMD EPYC).", "Our DFT code, r²SCAN single point with band energies (4 atoms, 2,700 k-points, bands at 256 k-points, spin-polarised): 37 s on 4 vCPUs (Intel Xeon 6975P-C).", "Our DFT code, r²SCAN single point with density of states (4 atoms, 2,000 k-points, spin-polarised): 19 s on 4 vCPUs (AMD EPYC).", "Our DFT code, r²SCAN+SOC single point with density of states (4 atoms, 2,000 k-points): 3.0 min on 4 vCPUs (AMD EPYC).", "Our DFT code, r²SCAN+SOC single point with density of states (4 atoms, 2,000 k-points): 59 s on 4 vCPUs (Intel Xeon 6975P-C).", "Together these used 37 vCPU-minutes."]}}